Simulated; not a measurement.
{"formula": "Zn2InSbO6", "space_group": "R3", "property": "band gap under pressure", "method": {"name": "r²SCAN, from cells of slightly less and more volume with the shape and atoms relaxed, at 0 K", "program": "dft", "known_error": "In our tests of r²SCAN on nine mostly stiff crystals without moments, the gap's dE/d ln V was on average 1.0 eV from the measured one and its dE/dP 7 meV per GPa, though a soft crystal's error per GPa can be many times that."}, "notes": ["The slopes leave out spin–orbit coupling, which can change them.", "The remaining notes are on the crystal's structure and ground state.", "The gap of an oxide of Zn, Cd, In or tetravalent Sn in r²SCAN is often half the real one."], "values": {"gap_slope_with_pressure_meV_per_GPa": 34.7, "gap_slope_with_log_volume_eV": -6.33, "least_direct_gap_slope_with_log_volume_eV": -6.37, "hydrostatic_bulk_modulus_GPa": 182}, "structure": {"cell": {"a": 5.281, "c": 14.074}, "sites": [["Zn", "3a", 0, 0, 0], ["Zn", "3a", 0, 0, 0.4951], ["In", "3a", 0, 0, 0.218], ["Sb", "3a", 0, 0, 0.7113], ["O", "9b", 0.0022, 0.7089, 0.6197], ["O", "9b", 0.0271, 0.339, 0.7808]], "relaxed_in": "r²SCAN", "starting_structure": "a calculated one, made by putting other elements into a structure from the Materials Project or the Crystallography Open Database and relaxing it with the learned potential PET-OMat"}, "ground_state": {"method": "r²SCAN", "program": "dft", "energy_above_hull_meV_per_atom": 13, "band_gap_eV": 1.94, "band_gap_with_spin_orbit_eV": 1.92, "magnetic_order": "none"}, "notes_on_the_results": {"notes": ["With 2% less and more volume (steps of 0.02 in ln V), and the shape and atoms relaxed, the pressure changes by +3.81 and −3.48 GPa, which is a bulk modulus of 182 GPa. Each 1% of volume changes a by 0.27% and c by 0.45%.", "The r²SCAN gap changes by +125 meV when squeezed and by −128 meV when stretched, so dE/d ln V is −6.33 eV and dE/dP is 34.7 meV per GPa.", "The least direct gap changes by +126 meV when squeezed and by −129 meV when stretched, so its dE/d ln V is −6.37 eV and its dE/dP is 35.0 meV per GPa."]}, "run_times": {"this_property": ["r²SCAN relaxation in a fixed cell, 5 runs (10 atoms, 7×7×7 k-mesh): from 9 s (2 steps) to 14 s (5 steps) on 16 vCPUs (AMD EPYC), summing to 56 s.", "r²SCAN single point with band energies, 3 runs (10 atoms, 98 k-points, bands at 51 k-points): 12 to 13 s each on 4 vCPUs (AMD EPYC), summing to 37 s.", "Together these used 17 vCPU-minutes."]}}